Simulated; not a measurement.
{"formula": "IrF4", "space_group": "Cmce", "property": "orbital make-up of the electronic states", "method": {"name": "r²SCAN+rVV10, with Löwdin's projections of the states", "program": "our DFT code", "known_error": "In our tests on 61 crystals, our DFT code and VASP agreed within 0.05 eV on a centre and 1 point on a share nine times in ten, but another choice of orbitals often changes a share by 10 to 60% of itself, and typically moves a centre by 0.1 eV, or by 0.3 for an early metal's d and 0.7 for a metal's p."}, "notes": ["Our DFT code projects the states on free atoms' orbitals, made orthogonal by Löwdin's method, and our own script averages over energy, so counts and shares are approximate.", "A shell's centre is the mean energy of the middle 80% of its filled states, over all its element's atoms, and its marks are the means around their 10% and 90% points. Its count includes its share of the bonds, so a formally empty shell has one too.", "What a shell has below the lowest energy that is counted, as in the 2s bands of N, O and F, is left out, so its count can be short.", "Energies are from the valence-band top, and states are counted down to −12 eV. A shell may have gaps between its marks, so its centre is a mean and needn't be a level. Weight in a distant band can pull a mark far out, and the centre too.", "The shares of the highest filled and the lowest empty state are means over any states that are degenerate with them. Those within 0.3 eV can differ, since a flatter band nearby can outweigh that state.", "The rest of the states lies in shells that aren't named, such as most elements' outer s, or in no orbital, as between the atoms. Most metals' empty p shells aren't projected on, so their neighbours' counts and shares take in part of that weight.", "These states are calculated without spin–orbit coupling, which would split Ir 5d.", "The remaining notes are on the crystal's structure and ground state.", "Without a U, the gap in r²SCAN+rVV10 of a compound with moments on an open d shell can be several times too narrow.", "The magnetic orders were compared without spin–orbit coupling, which is strong on Ir, and can change which is lowest.", "r²SCAN+rVV10 can choose the wrong magnetic order, or give one to a crystal that really has none."], "caution": "The crystal's structure or ground state is in some doubt; see the notes after the results.", "structure": {"cell": {"a": 5.484, "b": 9.45, "c": 4.682}, "sites": [["Ir", "4a", 0, 0, 0], ["F", "8e", 0.25, 0.0882, 0.25], ["F", "8f", 0, 0.1559, 0.7499]], "relaxed_in": "r²SCAN+rVV10", "starting_structure": "a calculated one from the Alexandria database"}, "values": {"filled_shells": {"Ir 5d": {"electrons_per_atom": 6.5, "centre_eV": -3.51, "lower_mark_eV": -7.9, "upper_mark_eV": -0.3}, "F 2p": {"electrons_per_atom": 5.5, "centre_eV": -5.01, "lower_mark_eV": -7.7, "upper_mark_eV": -2.3}}, "shares_within_0.3_eV_of_the_valence_band_top_percent": {"Ir 5d": 60, "F 2p": 39, "the rest": 2}, "shares_within_0.3_eV_of_the_conduction_band_bottom_percent": {"Ir 5d": 64, "F 2p": 35, "the rest": 1}, "shares_of_the_highest_filled_state_percent": {"Ir 5d": 59, "F 2p": 40, "the rest": 1}, "shares_of_the_lowest_empty_state_percent": {"Ir 5d": 67, "F 2p": 31, "the rest": 2}, "other_spins_edge_below_the_valence_band_top_eV": 0.26, "other_spins_edge_above_the_conduction_band_bottom_eV": 0.69, "top_and_bottom_have_opposite_spins": false}, "ground_state": {"method": "r²SCAN+rVV10", "program": "our DFT code", "energy_above_hull_meV_per_atom": 43, "magnetic_order": "ferromagnetic", "kind_of_order_is_decided_in_this_method": false}, "notes_on_the_results": {"notes": ["The remaining notes are on the crystal's structure and ground state.", "The crystal lies 43 meV per atom above another structure of this formula, one from the Materials Project in space group Fdd2.", "The magnetic order is undecided, since an order that lay near or below parallel spins in rougher runs has no final run on this structure.", "A distortion to a lower symmetry strains the crystal by up to 0.4% and shifts atoms by up to 0.09 Å, which is averaged out in the structure that is given."]}, "run_times": {"this_property": ["Our DFT code, r²SCAN+rVV10 single point with density of states (20 atoms, 150 k-points, 972-point k-mesh for the density of states, spin-polarised): 2.7 min on 16 vCPUs (AMD EPYC)."]}}